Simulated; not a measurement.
{"formula": "Bi4(P2Se6)3", "space_group": "P-1", "property": "point defect", "of": {"defect": "interstitial H"}, "method": {"name": "r²SCAN+rVV10 supercell at one k-point, searched from several starting structures in PBEsol, corrected for its size, and set against HSE06's band edges", "program": "VASP 6.6.1, with our DFT code for the band edges and the permittivity, and pydefect 0.10.1 for the correction", "known_error": "Hydrogen's levels were 0.07 eV from measured ones on average in eight semiconductors; formation energies were 0.5 eV off for Schottky and Frenkel pairs, nearly all in halides, and a like calculation of neutral oxygen vacancies was 0.8 eV off."}, "notes": ["Charges from +1 to −1 were calculated, in a supercell of 112 atoms whose images lie 13.6 Å apart. There, at one mean-value k-point, away from Γ, VASP relaxed 14 defect structures with PBEsol, and then, with r²SCAN+rVV10, the best at each charge that the defect held. A relaxation stops, often at its first step in the second functional, once it is predicted to gain under 4 meV more in the first or 8 meV in the second, and that gain is counted. One that runs out of steps may have up to 50 meV left. The size correction (after Kumagai and Oba) uses a static permittivity of 22 to 40 by axis.", "Only its likeliest places were calculated, so a lower one may have been missed. Only the nearest neighbours are listed, so longer bonds may be left out.", "The remaining notes are on the crystal's structure and ground state.", "Without spin–orbit coupling, the gap in r²SCAN+rVV10 of a compound of Pb, Bi or Po can be far wider than the real one, as it is in PbTe and Bi₂Te₃.", "With spin–orbit coupling a gap in r²SCAN+rVV10 is usually too narrow, so it needn't be nearer the real one than the gap without."], "caution": "Some of these results are doubtful; see the notes after them.", "values": {"host_band_gap_eV": 2.04, "stable_charges": [1, -1], "transition_levels": [{"charges": "+1/-1", "above_valence_band_eV": 1.39, "below_conduction_band_eV": 0.65}], "formation_energy_with_fermi_level_at_valence_band_top_eV": {"+1": -0.03, "-1": 2.76}, "formation_energy_with_fermi_level_in_mid_gap_eV": 0.99, "growth_for_these_energies": {"favours_the_defect": "most", "chemical_potentials_from_elements_at_0_K_eV": {"H": -0.71}, "in_equilibrium_with": ["H₂ gas at 1000 K and 1 bar"]}}, "structure": {"cell": {"a": 6.796, "b": 12.261, "c": 17.899, "alpha": 93.81, "beta": 90.43, "gamma": 91.58}, "sites": [["Bi", "2i", 0.0211, 0.1001, 0.1128], ["Bi", "2i", 0.0664, 0.4673, 0.8108], ["Bi", "2i", 0.4317, 0.9721, 0.3103], ["Bi", "2i", 0.4704, 0.6053, 0.6158], ["P", "2i", 0.0525, 0.1647, 0.7716], ["P", "2i", 0.0611, 0.4894, 0.4423], ["P", "2i", 0.0732, 0.8248, 0.113], ["P", "2i", 0.4278, 0.4131, 0.1512], ["P", "2i", 0.4308, 0.0792, 0.4872], ["P", "2i", 0.4523, 0.7468, 0.8197], ["Se", "2i", 0.1168, 0.9888, 0.7494], ["Se", "2i", 0.1203, 0.3179, 0.4193], ["Se", "2i", 0.1432, 0.6553, 0.0835], ["Se", "2i", 0.155, 0.3782, 0.0861], ["Se", "2i", 0.1593, 0.4362, 0.6271], ["Se", "2i", 0.1725, 0.7771, 0.3009], ["Se", "2i", 0.1651, 0.0294, 0.4216], ["Se", "2i", 0.1677, 0.1043, 0.9519], ["Se", "2i", 0.1986, 0.7008, 0.7463], ["Se", "2i", 0.3009, 0.1887, 0.244], ["Se", "2i", 0.3144, 0.2706, 0.779], ["Se", "2i", 0.3273, 0.9396, 0.114], ["Se", "2i", 0.3344, 0.5949, 0.446], ["Se", "2i", 0.3514, 0.8501, 0.5869], ["Se", "2i", 0.3552, 0.5102, 0.9203], ["Se", "2i", 0.3643, 0.1668, 0.5938], ["Se", "2i", 0.3753, 0.5095, 0.258], ["Se", "2i", 0.3886, 0.8322, 0.9267]], "relaxed_in": "r²SCAN+rVV10", "starting_structure": "a measured one from the Crystallography Open Database"}, "ground_state": {"method": "r²SCAN+rVV10", "program": "our DFT code", "energy_above_hull_meV_per_atom": 0, "magnetic_order": "none"}, "notes_on_the_results": {"notes": ["Aligned by the mean electrostatic potential, HSE06's valence-band top lies 0.26 eV below r²SCAN+rVV10's, and its conduction-band bottom 0.15 eV above r²SCAN+rVV10's, whose gap is 1.63 eV with the supercell's settings. These values leave out spin–orbit coupling, which narrows the ground state's gap by 0.39 eV. Unless it is said below, a deep level stays put while those edges move, so its depth changes by that edge's shift.", "The level (+1/−1) takes more than one electron at once (negative U), and there the charge 0 lies 0.40 eV higher with its electron self-trapped (and its self-interaction taken out).", "At a charge of +1, it has 1 Se at 1.50 Å. At a charge of −1, it has 1 P at 1.41 Å.", "The following capture's numbers are only for information, and aren't settled, since one of its two states is never stable. At a charge of 0 the defect can capture a hole from the valence-band top, which frees 1.79 eV. The atoms then move, by 5.9 amu^½ Å in mass-weighted distance, and give 0.70 eV to phonons, so the emission peaks at 1.10 eV. Of that relaxation, 0.08 eV is the correction for the cell's size, mostly for the ions' polarisation beyond it. The motion and its forces are only those within the cell. By the forces that set off that motion, the phonons' mean energy is 20 meV, and so the Huang–Rhys factor is 34. That makes the band 0.28 eV wide at half its height in the cold, and 0.46 eV at 300 K. The two states' parabolas cross 0.43 eV up, which is the classical barrier to capture without light. Any error in HSE06's gap passes into these energies. This capture is at the level (+1/0), 1.79 eV above the valence-band top and 0.25 eV below the conduction-band bottom. That isn't among the levels above, since the state at a charge of 0 misses being stable by 0.40 eV where it comes nearest. In that state the electron traps itself. 25% of its orbital is on one Se, with 20% on one P and 27% in all on two more Se nearby. The first Se's bond to H, of 1.50 Å, shortens by 0.02 Å, its bond to P, of 2.30 Å, lengthens by 0.22 Å, and its bond to Bi, of 3.20 Å, shortens by 0.14 Å.", "With the Fermi level at the valence-band top, the formation energy is 1.76 eV at a charge of 0. By these runs that charge is never stable.", "H₂ is taken as no richer than at 1000 K and 1 bar, and all else is at 0 K. With the Fermi level less than 0.03 eV above the valence-band top its energy is below zero, so it would form until it had pushed the Fermi level back.", "Another form of this crystal is 1 meV per atom lower, so this one may be unstable to a distortion that this supercell can't hold.", "The remaining notes are on the crystal's structure and ground state.", "The ground state's band edges weren't searched for again with spin–orbit coupling, so its gap with that may be too wide."]}, "run_times": {"this_property": ["Our DFT code, r²SCAN single point, 2 runs (56 atoms): 22 s (6 k-points) and 65 s (30 k-points) on 16 vCPUs (AMD EPYC).", "Our DFT code, r²SCAN single point with band energies, 4 runs (56 atoms): from 45 s (18 k-points, bands at 4 k-points) to 2.5 min (6 k-points, bands at 70 k-points) on 16 vCPUs (AMD EPYC), summing to 6.3 min.", "Our DFT code, HSE06 single point with band energies (56 atoms, 4 k-points, bands at 3 k-points): 31 min on 32 vCPUs (AMD EPYC).", "Our DFT code, r²SCAN DFPT Γ-point phonons, permittivity and Born charges with their ground state (56 atoms, 12 k-points, further k-points of its own for the field's response): 33 min on 16 vCPUs (AMD EPYC).", "pydefect, finite-size charge corrections, 26 runs: 2 to 8 s each on 4 vCPUs, summing to 79 s.", "Its runs, timed or not, include those on the perfect crystal, and any on an element, but not those behind its hull of competing phases."]}}